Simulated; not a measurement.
{"step": "Co(acac)2* → Co(acac)* + acac*", "covered_by": "Cl*, 8 in the cell, or 5.4 a nm²", "abbreviations": {"acac": "acetylacetonate, C5H7O2"}, "face": "CoSi₂(111)", "about": "Part of a network of reactions for the thermal atomic layer deposition of CoSi2 on itself. In rev-vdW-DF2 it had the lowest surface energy of 18 endings of 9 low-index faces that aren't polar, each in its smallest cell, at chemical potentials midway between those of the film's equilibria with its two neighbouring solids. In rev-vdW-DF2's tests of this slab with Cl, CO and an adatom, a finer k-mesh than the energies' moved an energy of adsorption by up to 0.02 eV (1.6%), a wider cell (where the site was the same) by 0.01 eV (1.2%), and more held layers by 0.09 eV (7.5%), where the percentages are of those energies' mean size.", "method": "Plane-wave PAW DFT in our DFT code. rev-vdW-DF2 made the structures and vibrations, from starts that learned potentials proposed, and r²SCAN+rVV10, optB88-vdW and RPBE are single points on those structures. optB88-vdW is close kin to rev-vdW-DF2, so their agreement shows little. RPBE has no dispersion, so it binds large fragments too weakly, to the slab and to each other. A star marks what is adsorbed. Energies are electronic, with no zero-point energy unless they say so. PET-MAD ran with D3 dispersion. The slab is Co48Si96, with its lowest 72 atoms held, in a cell of 1.49 nm² by 30 Å, with a dipole correction. Its k-mesh is 2×2 shifted for structures and 3×3 shifted for energies, which are extrapolated from a Gaussian smearing of 0.2 eV. Each energy had a search for lower electronic states. rev-vdW-DF2's also tested for a magnet, and the other methods have spin only where it found one. In a bond or a structure the slab's atoms are marked (s) and the layer's (l), and z is from the slab's highest atom under the layer alone. Atoms count as bonded within 1.22 times the sum of their covalent radii plus 0.1 Å, and hollows of different stacking aren't told apart. Wavenumbers are with the slab held still, so by the reduced mass the stretch of a bond to one of its atoms is too low, by up to about half where that atom is much the lighter. The layer is held still too, so the stretch of a heavy atom's bond to one of its light atoms can be several times too low. The layer's copies are spectators, and whatever the equation names is added to them. Every structure has that same count, which stay whole on the slab but are arranged anew, and its energy is taken against the layer alone, as its own search arranged it, which needn't be the lowest way. What is added can squeeze the spectators into the rest of a small cell, which can cost more than on a wide face at this coverage. Only a metal atom that is added, bare or in a complex, may bond to spectators, and not if one of its ligands is their like. Any other bond to one counts as another species, and so as another step. Whether such a layer would form, or last at a process's temperature, isn't tested here. Each reactant and product is at its lowest found, in a cell of its own with the whole layer. But Co(acac)2* was sought by landing the free molecule, so a lower form may lie behind a barrier. A path may pass through such a form, and the values still count from the given one.", "the_layer_alone_in_rev-vdW-DF2": {"copies_by_their_bonds": {"Cl to 1 Co and 1 Si": 7, "Cl to 1 Si": 1}}, "search": "The learned potential PET-MAD began 32 scans, tried tops in 128 further arrangements of the spectators, and refined the lowest. DFT tried 3 of its lowest paths, and a lower one may exist. Moves between sites, of the spectators too, are taken to be faster than the step.", "known_errors": ["Against 15 barriers of small molecules on Ru, Rh, Ir and NiAl, derived from measurements (three are those of functionals that match molecular beams, one of them RPBE), the mean absolute error was 0.41 eV (46% of the mean size) in rev-vdW-DF2, 0.50 (55%) in r²SCAN+rVV10, 0.35 (39%) in optB88-vdW and 0.16 (18%) in RPBE. On average rev-vdW-DF2 put the 7 from the gas 0.56 eV (77%) too low, the 5 splittings on the surface 0.29 eV (31%) too low and the 3 recombinations 0.28 eV (22%) too high. In rev-vdW-DF2, 29 differences between them of over 0.2 eV (0.87 on average) were 58% off, and 86% had the right sign. So rev-vdW-DF2 missed our pass mark (0.2 eV and 25%, with differences under 50% off and 85% right in sign). RPBE met it. Trends between faces are barely tested. No measured case had a halogen, a precursor or a large ligand, or was on Mo or a silicide.", "In all 26 whole reactions that were checked against tabulated enthalpies (of metal halides, carbonyls and RuO₄), all four methods put the way from the gaseous precursor to the film too far uphill, by a mean 1.6 to 1.9 eV a molecule (47% to 57% of the mean size). Their spread doesn't show this error, and how it's shared among the steps is unknown.", "That check is of clean faces. Among spectators only two values were checked, water's binding among O on Ru and CO's barrier to burning among O on Rh (with 0.44 of a layer, against the measured 0.5), and the mean absolute error was 0.18 eV (20% of the mean size) in rev-vdW-DF2, 0.33 (37%) in r²SCAN+rVV10, 0.18 (21%) in optB88-vdW and 0.27 (30%) in RPBE. These are too few for a pass.", "A lower arrangement may exist. A fragment that is no step's reactant has seldom had such a start.", "Of 161 random states and tops on covered faces, a search twice as long from another seed found one lower by over 0.1 eV for 29 (18%), by 1.12 eV at most, and only a higher one for 25. It found one for 1 of the 2 that had none.", "In 14 random cases with no spin in the narrower cells, VASP's r²SCAN+rVV10 gave the saddles' heights over their two ends within 0.008 eV of this program's on average (1.0% of their mean size), and 0.04 eV at worst."], "outcome": "The top is a saddle that was converged on DFT's forces, with a negative curvature along its mode. DFT relaxations from its two sides gave the structures before and after it. Those could stop at 0.05 eV/Å, so either may be a shelf and no true minimum. It's the highest point of a path of several stages, not all of which DFT followed. The reactants are still whole on both sides of this saddle, so it only changes how they're bound. A further search went on from there towards the products, and its top lies 0.33 eV lower in rev-vdW-DF2.", "top_above_the_reactants_eV": {"clean": {"r²SCAN+rVV10": 0.54, "optB88-vdW": 0.65, "RPBE": 0.35}}, "top_above_the_free_molecule_eV": {"clean": {"r²SCAN+rVV10": -1.63, "optB88-vdW": -1.34, "RPBE": 1.03}}, "entrance": "PET-MAD pressed the molecule through the layer onto the slab and lifted it off in several ways, and DFT relaxed only the highest point of the lowest one or two, with the height of its centre held and springs that keep its bonds from stretching far, which can raise it. A point whose layer then moved by over 0.8 Å is passed over, so the easiest way in may be lower. It lay 3.0 Å from the slab, and at -0.62 eV against the free molecule in rev-vdW-DF2. So no clear barrier over the gas was seen, but the potential may hide one further in.", "rates": {"about": "By transition-state theory, at kT/h over the highest in free energy of the top and the two sides, with no tunnelling, diffusion or count of equivalent paths. Where two fragments meet, a constant is per site, and is to be multiplied by both coverages. The adsorbate's atoms vibrate harmonically on a rigid slab, with imaginary modes and those under 50 cm⁻¹ raised to that, which understates the entropy of what is loosely bound. They leave out the layer's own vibrations and the entropy of its arrangements. The products apart have no energy here, so no rise to them is counted.", "°C": [200, 300, 400], "from_the_gas": {"about": "Of an ideal gas that is trapped at every collision, and then either leaves or takes this step, on 15 sites a nm². It assumes a free way to where the path begins, which may be a ready hole in the layer, so the real chance may be orders of magnitude lower.", "collisions_per_site_and_s_at_10_Pa": [5000.0, 4600.0, 4200.0], "log10_chance_per_collision_if_the_way_in_is_free": {"rev-vdW-DF2": [0.0, 0.0, 0.0], "r²SCAN+rVV10": [0.0, 0.0, 0.0], "optB88-vdW": [0.0, 0.0, 0.0], "RPBE": [-8.3, -7.7, -7.3], "range": [8.3, 7.7, 7.3], "range_without_RPBE": [0.0, 0.0, 0.0]}}}, "in_rev-vdW-DF2": {"apart": {"Co(acac)2*": "Co to 2 Co and 4 Si; O to 1 Si (×2)"}, "along_the_path": {"before": {"eV_against_the_top_on_the_structures_mesh": -0.08, "parting_Co1–O29_Å": 2.16, "bonded": "Co to 1 Co and 2 Si; O to 1 Si (×2)"}, "top": {"eV_against_the_top_on_the_structures_mesh": 0.0, "parting_Co1–O29_Å": 2.15, "bonded": "Co to 1 Co and 2 Si; O to 1 Si (×3)"}, "after": {"eV_against_the_top_on_the_structures_mesh": -0.28, "parting_Co1–O29_Å": 2.14, "bonded": "Co to 1 Co and 1 Si; O to 1 Si (×3)"}}, "at_the_top": {"bonds_to_the_slab_Å": {"Co1–Si(s)": [2.23, 2.63], "Co1–Co(s)": [2.41], "O15–Si(s)": [1.79], "O21–Si(s)": [2.24], "O29–Si(s)": [1.83]}, "own_bonds_Å": {"C2–C6": 1.5, "Co1–O7": 1.92, "C6–O7": 1.27, "C6–C8": 1.43, "C8–C10": 1.38, "C10–C11": 1.49, "C10–O15": 1.33, "C16–C20": 1.49, "C20–O21": 1.28, "C20–C22": 1.43, "C22–C24": 1.38, "C24–C25": 1.49, "Co1–O29": 2.15, "C24–O29": 1.34}, "bader_charge_e": -0.96, "bader_charges_e": {"Co1": 0.66, "C2": 0.01, "C6": 0.82, "O7": -1.12, "C8": -0.03, "C10": 0.6, "C11": 0.01, "O15": -1.32, "C16": -0.0, "C20": 0.78, "O21": -1.16, "C22": -0.01, "C24": 0.6, "C25": 0.02, "O29": -1.32}, "work_function_eV": {"the_layer_alone": 5.09, "with_it": 3.99}, "moment_of_the_cell_μB": 1.84, "wavenumbers_cm-1": "68i 36 50 67 75 78 90 98 101 110 115 135 137 147 160 161 169 172 184 199 214 222 263 268 294 371 393 410 464 495 512 522 534 614 620 629 649 768 799 909 911 924 929 990 992 995 999 1004 1008 1011 1014 1148 1175 1230 1236 1323 1332 1335 1342 1346 1352 1392 1403 1404 1406 1410 1421 1423 1428 1447 1491 1553 1565 2927 2933 2937 2944 2981 2988 2989 3008 3039 3047 3048 3050 3100 3105", "to_the_nearest_spectators_Å": ["H12–Cl(l) 2.59", "H28–Cl(l) 2.72", "H17–Cl(l) 2.85"], "structure_Å": "Co1 0.00 0.00 1.41; C2 -0.59 1.58 5.29; H3 0.48 1.50 5.54; H4 -1.21 1.30 6.16; H5 -0.79 2.64 5.05; C6 -0.90 0.77 4.07; O7 -0.03 0.79 3.15; C8 -2.12 0.02 4.03; H9 -2.62 -0.14 4.98; C10 -2.77 -0.48 2.92; C11 -3.98 -1.34 3.03; H12 -4.83 -0.88 2.50; H13 -4.25 -1.50 4.08; H14 -3.79 -2.32 2.55; O15 -2.31 -0.21 1.69; C16 3.92 -0.72 3.36; H17 4.69 -0.96 2.61; H18 4.14 -1.26 4.29; H19 3.99 0.37 3.52; C20 2.58 -1.05 2.80; O21 2.21 -0.43 1.75; C22 1.78 -2.07 3.41; H23 2.17 -2.52 4.32; C24 0.60 -2.58 2.92; C25 -0.15 -3.68 3.59; H26 0.37 -4.06 4.48; H27 -1.15 -3.32 3.88; H28 -0.31 -4.50 2.87; O29 -0.02 -2.10 1.83; Co(s) -0.78 -0.37 -0.85; Si(s) 0.23 1.59 -0.14; Si(s) 0.29 -2.22 0.03; Si(s) -2.95 -0.34 0.02; Si(s) 3.46 -0.32 -0.11; Cl(l) -6.31 1.20 2.11; Cl(l) -0.35 -6.94 1.66; Cl(l) 6.17 -3.21 1.67"}}, "notes": ["Each method takes the free molecule at its own lowest spin, with 1 unpaired electron in rev-vdW-DF2, but 3 in r²SCAN+rVV10. On the surface they all began from rev-vdW-DF2's spin, so one that favours another may bind it too weakly, by up to several tenths of an eV.", "Co(acac)2* is bound differently on the clean face (Co to 1 Si; C to 1 Si (×2); O to 1 Co and 1 Si), so the two faces' values are of unlike states.", "Where a top lies below the reactants or the products, the barrier is only the rise to the higher of those."], "run_times": ["a search for a fragment's layers with the learned potential PET-MAD (168 atoms): 7,749 s on 16 vCPUs (AMD EPYC).", "anneals by molecular dynamics, and relaxations with a learned potential, and not DFT (152 atoms): 114 s on one shared H100.", "relaxations with a learned potential, and not DFT (152 atoms): 2 s on one shared H100.", "rev-vdW-DF2 relaxation of a slab in our DFT code, 4 runs (152 atoms): 108 to 217 s each on 16 vCPUs (AMD EPYC, Intel Xeon).", "rev-vdW-DF2 single point on a slab in our DFT code, with a search for lower electronic states, 3 runs (152 atoms): 47 to 667 s each on 16 vCPUs (AMD EPYC).", "a search for a fragment's poses with the learned potential PET-MAD (173 atoms): 4,195 s on 16 vCPUs (AMD EPYC).", "a search for a step's saddles with the learned potential PET-MAD, 3 runs (173 to 181 atoms): 5,224 to 7,308 s each on 16 vCPUs (AMD EPYC, Intel Xeon).", "a search for a fragment's poses among spectators with the learned potential PET-MAD (181 atoms): 2,301 s on 16 vCPUs (AMD EPYC).", "rev-vdW-DF2 search for a saddle and its ends in our DFT code, with the learned potential PET-MAD choosing the steps, 2 runs (181 atoms): 3,524 to 7,264 s each on 16 vCPUs (Intel Xeon).", "r²SCAN+rVV10 single point on a slab in our DFT code, with a search for lower electronic states (152 atoms): 612 s on 16 vCPUs (Intel Xeon).", "optB88-vdW single point on a slab in our DFT code, with a search for lower electronic states (152 atoms): 305 s on 16 vCPUs (Intel Xeon).", "RPBE single point on a slab in our DFT code, with a search for lower electronic states (152 atoms): 66 s on 16 vCPUs (AMD EPYC).", "rev-vdW-DF2 single point on a slab in our DFT code, with a search for lower electronic states (181 atoms): 777 s on 32 vCPUs (Intel Xeon).", "r²SCAN+rVV10 single point on a slab in our DFT code, with a search for lower electronic states (181 atoms): 1,440 s on 32 vCPUs (Intel Xeon).", "optB88-vdW single point on a slab in our DFT code, with a search for lower electronic states (181 atoms): 317 s on 32 vCPUs (AMD EPYC).", "RPBE single point on a slab in our DFT code, with a search for lower electronic states (181 atoms): 368 s on 32 vCPUs (AMD EPYC).", "rev-vdW-DF2 force constants of an adsorbate by finite differences in our DFT code, 5 runs (181 atoms): 1,752 to 4,828 s each on 16 vCPUs (AMD EPYC, Intel Xeon)."]}